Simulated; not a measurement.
{"formula": "Cd5SeS4", "space_group": "R3m", "property": "point defect", "of": {"defect": "S vacancy", "site": ["S", "3a", 0, 0, 0.2461]}, "method": {"name": "r²SCAN+rVV10 supercell at one k-point, searched from several starting structures in PBEsol, corrected for its size, and set against HSE06's band edges", "program": "VASP 6.6.1, with our DFT code for the band edges and the permittivity, and pydefect 0.10.1 for the correction", "known_error": "Seven anion vacancies' levels were 0.6 eV from measured ones on average; formation energies were 0.5 eV off for Schottky and Frenkel pairs, nearly all in halides, and a like calculation of neutral oxygen vacancies was 0.8 eV off."}, "notes": ["The remaining notes are on the crystal's structure and ground state.", "The gap in r²SCAN+rVV10 is typically 20 to 30% too narrow, by our tests."], "caution": "Some of these results are doubtful; see the notes after them.", "structure": {"cell": {"a": 4.171, "c": 51.133}, "sites": [["Cd", "3a", 0, 0, 0], ["Cd", "3a", 0, 0, 0.1965], ["Cd", "3a", 0, 0, 0.3987], ["Cd", "3a", 0, 0, 0.5955], ["Cd", "3a", 0, 0, 0.7976], ["Se", "3a", 0, 0, 0.6471], ["S", "3a", 0, 0, 0.0494], ["S", "3a", 0, 0, 0.2461], ["S", "3a", 0, 0, 0.4483], ["S", "3a", 0, 0, 0.8472]], "relaxed_in": "r²SCAN+rVV10", "starting_structure": "a calculated one from the Alexandria database"}, "values": {"host_band_gap_eV": 1.71, "stable_charges": [2, 0], "further_charges_may_be_stable": true, "transition_levels": [{"charges": "+2/0", "above_valence_band_eV": 0.8, "below_conduction_band_eV": 0.91}], "formation_energy_with_fermi_level_at_valence_band_top_eV": {"+2": -0.32, "0": 1.28}, "formation_energy_with_fermi_level_in_mid_gap_eV": 1.28, "growth_for_these_energies": {"favours_the_defect": "most", "chemical_potentials_from_elements_at_0_K_eV": {"S": -1.57}, "in_equilibrium_with": ["the phases into which the crystal would decompose, in its place", "elemental Cd", "solid CdSe from the Materials Project"]}, "opposite_growth": {"chemical_potentials_from_elements_at_0_K_eV": {"S": -0.12}, "in_equilibrium_with": ["the phases into which the crystal would decompose, in its place", "elemental Se", "solid CdS from the Materials Project"], "adds_to_formation_energy_eV": 1.45}}, "ground_state": {"method": "r²SCAN+rVV10", "program": "our DFT code", "energy_above_hull_meV_per_atom": 7, "magnetic_order": "none"}, "notes_on_the_results": {"notes": ["Charges from +2 to 0 were calculated, in a supercell of 70 atoms whose images lie 11.0 Å apart. There, at one k-point, VASP relaxed nine defect structures with PBEsol, and then, with r²SCAN+rVV10, the best at each charge that the defect held. A relaxation stops, often at its first step in the second functional, once it is predicted to gain under 4 meV more in the first or 8 meV in the second, and that gain is counted. One that runs out of steps may have up to 50 meV left. The size correction (after Kumagai and Oba) uses a static permittivity of 9.1 to 9.2 by axis. Of three sites it is on the one that is lowest at a charge of +2, by 0.09 and 0.12 eV in PBEsol. Its other charges were started only there, and on another site its levels may differ. Of the four sites that S has, only three were calculated.", "Aligned by the mean electrostatic potential, HSE06's valence-band top lies 0.30 eV below r²SCAN+rVV10's, and its conduction-band bottom 0.26 eV above r²SCAN+rVV10's, whose gap is 1.15 eV with the supercell's settings. Unless it is said below, a deep level stays put while those edges move, so its depth changes by that edge's shift.", "The level (+2/0) takes more than one electron at once (negative U), and there the charge +1 lies 0.58 eV higher.", "At a charge of +2, its 4 nearest Cd (at first 2.54 Å away) move about 0.65 Å outwards. At a charge of 0, its 4 nearest Cd (at first 2.54 Å away) move by up to 0.6 Å outwards and 0.6 Å inwards.", "These energies put the crystal 7 meV per atom above its competing phases, which is within the functional's error, so the chemical potentials are those at which those phases coexist.", "No run was made at a negative charge, since the search stops where PBEsol shows no level of the defect's own for more electrons, so such a state isn't ruled out.", "These further numbers aren't settled. The distortion that traps the electron costs 0.99 eV, so that its light would peak at 0.39 eV.", "With the Fermi level at the valence-band top, the formation energy is 1.06 eV at a charge of +1. By these runs that charge is never stable.", "With the Fermi level less than 0.16 eV above the valence-band top its energy is below zero, so it would form until it had pushed the Fermi level back."]}, "run_times": {"this_property": ["Our DFT code, r²SCAN single point, 2 runs (10 atoms): 5 s (49 k-points) and 12 s (196 k-points) on 4 vCPUs (Intel Xeon).", "Our DFT code, r²SCAN single point with band energies, 3 runs (10 atoms): from 11 s (100 k-points, bands at 4 k-points) to 26 s (49 k-points, bands at 3 k-points) on 4 vCPUs (Intel Xeon), summing to 53 s.", "Our DFT code, HSE06 single point (10 atoms, 100 k-points): 60 s on 16 vCPUs (Intel Xeon).", "Our DFT code, r²SCAN DFPT Γ-point phonons, permittivity and Born charges with their ground state (10 atoms, 121 k-points, 864-point k-mesh for the field's response in a reduced basis): 24 min on 16 vCPUs (Intel Xeon).", "pydefect, finite-size charge corrections, 11 runs: 2 to 4 s each on 4 vCPUs, summing to 26 s.", "Its runs, timed or not, include those on the perfect crystal, and any on an element, but not those behind its hull of competing phases."]}}